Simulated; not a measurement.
{"formula": "CdNiPuO6", "space_group": "C2/c", "property": "band gap", "method": {"name": "HSE06, without phonons or spin–orbit coupling", "program": "dft", "known_error": "We have no test on such magnets, and in our tests on four magnetic dioxides of actinides HSE06 missed the measured gap by 0.3 eV on average."}, "notes": ["HSE06's band edges were sought on its k-mesh, at points where the ground state's bands lie at or near their edges, and where its own levels pointed to a narrower gap. So a place that symmetry doesn't fix is usually taken from those bands, and is only rough.", "Spin–orbit coupling, which is left out, splits a partly filled f shell, and may change this gap markedly.", "Coordinates of k are in the reciprocal axes of the conventional cell.", "The remaining notes are on the crystal's structure and ground state.", "A partly filled 5f shell has several states in r²SCAN, and a calculation can end in one that is up to 0.1 eV per atom above the lowest, with another gap and another ranking of the magnetic orders. An order of the 5f electrons can distort a crystal far more here than it really does: in our tests it strained a cubic one by 3.5%.", "r²SCAN puts the filled 5f levels of plutonium too high and the empty ones too low, so the real gap may be much wider than r²SCAN's, as it was by 1.5 to 2 eV in our tests of three dioxides.", "r²SCAN+U can choose the wrong magnetic order, or give one to a crystal that really has none."], "caution": "The crystal's structure or ground state is in some doubt; see the notes after the results.", "structure": {"cell": {"a": 5.31, "b": 8.715, "c": 9.748, "beta": 91.54}, "sites": [["Cd", "4a", 0, 0, 0], ["Ni", "4e", 0, 0.3238, 0.25], ["Pu", "4e", 0, 0.6612, 0.25], ["O", "8f", 0.134, 0.4863, 0.3615], ["O", "8f", 0.1663, 0.1846, 0.8638], ["O", "8f", 0.1669, 0.1735, 0.3564]], "relaxed_in": "r²SCAN+U (U = 2.4 eV on Ni)", "starting_structure": "a calculated one from the Alexandria database"}, "values": {"band_gap_eV": 2.43, "gap_type": "indirect", "valence_top_at": "near k = (0.39, 0, −0.27)", "conduction_bottom_at": "Γ", "least_direct_gap_eV": 2.49, "least_direct_gap_at": "near k = (0.33, 0, −0.33)", "band_gap_with_spin_orbit_eV": null, "sizes_of_the_largest_moments_within_atomic_spheres_μB": {"Pu": 1.3, "Ni": 0.88, "O": 0.18}}, "ground_state": {"method": "r²SCAN+U", "program": "dft", "energy_above_hull_meV_per_atom": 77, "band_gap_eV": 0.92, "band_gap_with_spin_orbit_eV": 0.8, "magnetic_order": "antiferromagnetic"}, "notes_on_the_results": {"notes": ["HSE06 with spin–orbit coupling isn't set up here for magnets. The change that the coupling makes in r²SCAN+U would leave a gap of 2.31 eV, but what it does to this partly filled shell there needn't hold in HSE06.", "The remaining notes are on the crystal's structure and ground state.", "The crystal's relaxation began in space group P-31c with 18 atoms in the primitive cell, and didn't keep that symmetry.", "The ground state's moments on plutonium are the spins alone, without the orbital moments that spin–orbit coupling brings. The real moments on plutonium, and their order, may be quite different, or they may vanish."]}, "run_times": {"this_property": ["HSE06 single point with band energies, 2 runs (18 atoms, 32 k-points, bands at 5 k-points, spin-polarised): 7.9 to 8.0 min each on 16 vCPUs.", "PBEsol+U single point, 2 runs (18 atoms, 12 k-points, spin-polarised): 26 to 40 s each on 4 vCPUs (Intel Xeon).", "PBEsol+U search for the lowest filling of the orbitals (18 atoms, 12 k-points, spin-polarised, light settings): 3.0 min on 4 vCPUs (Intel Xeon).", "Together these used 4.5 vCPU-hours."]}}